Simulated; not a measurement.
{"formula": "MnFeAl2", "space_group": "P4/mmm", "property": "plasma frequency and Fermi velocity", "method": {"name": "r²SCAN", "program": "The DFT code and BoltzTraP2 26.3.1", "known_error": "In our tests on 28 metals, its plasma frequencies missed the measured ones by 13% in the median and were mostly too high, most of all in the magnets Fe and FeSn, at 1.7 and 2.6 times the measured."}, "notes": ["BoltzTraP2 interpolated the bands from 192 irreducible k-points. The sums over the Fermi surface are at 300 K, without spin–orbit coupling. The plasma frequency is Drude's, unscreened. All electrons are taken to have one mean free path λ, which isn't calculated. Correlations that make electrons heavier are left out.", "These are the figures of the magnetic order that is given, and can change much with that order.", "The remaining notes are on the crystal's structure and ground state.", "r²SCAN can give a metal moments that are too large, or that the real one lacks, and can choose the wrong order."], "structure": {"cell": {"a": 3.812, "c": 3.677}, "sites": [["Mn", "1a", 0, 0, 0], ["Fe", "1c", 0.5, 0.5, 0], ["Al", "2e", 0, 0.5, 0.5]], "relaxed_in": "r²SCAN", "starting_structure": "a calculated one from the Alexandria database"}, "values": {"plasma_frequency_eV": 3.25, "rms_fermi_velocity_1e5_m_per_s": 3.46, "resistivity_times_mean_free_path_1e-16_ohm_m2": 16.9, "lowest_plasma_frequency_eV": 3.17, "highest_plasma_frequency_eV": 3.4, "resistivity_times_mean_free_path_along_best_axis_1e-16_ohm_m2": 16.7, "resistivity_times_mean_free_path_along_worst_axis_1e-16_ohm_m2": 17.0}, "ground_state": {"method": "r²SCAN", "program": "dft", "energy_above_hull_meV_per_atom": 0, "magnetic_order": "antiferromagnetic"}, "notes_on_the_results": {"notes": ["The plasma frequency is 3.17 eV in the ab plane and 3.40 along c, with a root mean square of 3.25. On their own k-mesh, these sums have 0.45 states per eV and atom at the Fermi level.", "The resistivity times λ is 17.0 × 10⁻¹⁶ Ω m² in the ab plane and 16.7 along c, with a harmonic mean of 16.9."]}, "run_times": {"this_property": ["r²SCAN single point with band energies, 3 runs (8 atoms, 810 k-points, spin-polarised): from 7 s (bands at 75 k-points) to 11 s (bands at 320 k-points) on 16 vCPUs (AMD EPYC), summing to 26 s.", "BoltzTraP2, band interpolation and Boltzmann transport, 2 runs (8 atoms, 12 bands): 4 s (75 irreducible k-points) and 5 s (192 irreducible k-points) on 4 vCPUs (Intel Xeon).", "Together these used 7.5 vCPU-minutes."]}}